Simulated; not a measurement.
{"formula": "TlY2CuSe4", "space_group": "Cmcm", "property": "electric field gradients and quadrupole couplings", "method": {"name": "r²SCAN+rVV10", "program": "dft", "known_error": "In our tests on 74 crystals, 83 quadrupole couplings of various elements lay typically 10% from the measured ones, and within 25% four times in five, though small ones can be far off."}, "notes": ["The gradients are for atoms at rest. Vzz is the tensor's principal value of largest size. A coupling is the size of eQVzz/h, for the isotope's tabulated quadrupole moment Q (Stone, IAEA, INDC(NDS)-0833, 2021). A site's number counts its element's sites in the structure's order.", "Spin–orbit coupling is left out, which can move the gradients at and beside Tl. In our tests it moved some heavy elements' by next to nothing, and Bi's in Bi₂Se₃ by over half.", "We haven't compared a gradient at Tl with measurement, so the known error doesn't cover it.", "The remaining notes are on the crystal's structure and ground state.", "r²SCAN+rVV10 puts Cu's and Ag's filled d levels too high, so such a compound's gap is typically 0.6 to 1.1 eV too narrow, and can close."], "caution": "Some of these results are doubtful; see the notes after them.", "values": {"sites": {"Tl": {"Vzz_1e21_V_per_m2": 6.68, "asymmetry": 0.21}, "Y": {"Vzz_1e21_V_per_m2": 0.63, "asymmetry": 0.26}, "Cu": {"Vzz_1e21_V_per_m2": 2.33, "asymmetry": 0.94, "Vzz_axis": "along c", "isotope": "63Cu", "quadrupole_coupling_size_MHz": 12.4, "highest_NQR_line_MHz": 7.04}, "Se1": {"Vzz_1e21_V_per_m2": -4.7, "asymmetry": 0.53}, "Se2": {"Vzz_1e21_V_per_m2": 9.22, "asymmetry": 0.94}, "Se3": {"Vzz_1e21_V_per_m2": 5.92, "asymmetry": 0.6}}}, "structure": {"cell": {"a": 4.078, "b": 13.94, "c": 14.234}, "sites": [["Tl", "4c", 0, 0.1112, 0.25], ["Y", "8f", 0, 0.3657, 0.0642], ["Cu", "4c", 0, 0.838, 0.25], ["Se", "4a", 0, 0, 0], ["Se", "4c", 0, 0.435, 0.25], ["Se", "8f", 0, 0.2662, 0.6124]], "relaxed_in": "r²SCAN+rVV10", "starting_structure": "a calculated one from the Alexandria database"}, "ground_state": {"method": "r²SCAN+rVV10", "program": "dft", "energy_above_hull_meV_per_atom": 0, "magnetic_order": "none"}, "notes_on_the_results": {"notes": ["By Löwdin's projections, Cu's d orbitals hold 9.79 electrons, and dxy + dx²−y² − (dxz + dyz)/2 − dz² is +0.03, with z along the axis of Vzz. These counts move charge from anions to cations, so they compare only between sites with like neighbours, and to about 0.03 electron. A positive imbalance makes Vzz more positive, but uneven p orbitals, which aren't counted, often outweigh it.", "Where the asymmetry is near 1, Vzz's sign and axis say little."]}, "run_times": {"this_property": ["r²SCAN+rVV10 single point with electric field gradients (16 atoms, 96 k-points): 7 s on 16 vCPUs (AMD EPYC).", "r²SCAN+rVV10 single point (16 atoms, 96 k-points): 23 s on 16 vCPUs (Intel Xeon).", "Together these used 8.0 vCPU-minutes."]}}